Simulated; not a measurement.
{"formula": "HoIr2", "space_group": "Fd-3m", "property": "relaxed structure and ground state", "method": {"name": "r²SCAN", "program": "VASP 6.6.1", "in_general": "The crystal is relaxed with density functional theory in VASP, a plane-wave PAW code, using r²SCAN, a meta-GGA functional, with spin. DFT starts from a learned potential's guess (PET-MAD or PET-OMat) where that lies near the starting structure, and from the starting structure too where the guess goes far. A few collinear magnetic orders are tried wherever a moment survives, and the relaxation keeps the starting symmetry unless such an order lowers it. All this is at 0 K, for perfectly ordered crystals, without zero-point energy, spin–orbit coupling, a Hubbard U or long-range dispersion forces. VASP gives the energies, forces and stresses, and our own optimiser moves the atoms and the cell, with the stress corrected for the finite cutoff.", "caveats": ["Holding 4f in the core leaves false steps in formation energy. Beyond La's own error against measurement, our sesquioxides in plain r²SCAN are bound too weakly by 0.4 eV for each Pr, 0.2 for Nd and 0.1 for Sm, Gd or Lu, and too strongly by 0.1 for Tb to Er and 0.25 for Tm.", "The steps are smaller in halides and alloys. The energy above competing phases mostly cancels these steps. A frozen 4f shell overstates the lanthanides' contraction. In our r²SCAN tests against measured cells, insulators' volumes were typically 2% too large with Pr or Nd and 1 to 2% too small with Dy to Tm, against 0.5% too large with Y, La or Lu.", "Our PAW files hold the 4f electrons of Ho in the core, as those of a trivalent ion, so its 4f moments and levels are left out unless a method treats that shell by name."]}, "notes": ["Ho is calculated as trivalent, with its 4f electrons held in the core, so their moment and levels are left out.", "Holding 4f in the core leaves false steps in formation energy. Beyond La's own error against measurement, our sesquioxides in plain r²SCAN are bound too weakly by 0.4 eV for each Pr, 0.2 for Nd and 0.1 for Sm, Gd or Lu, and too strongly by 0.1 for Tb to Er and 0.25 for Tm. The steps are smaller in halides and alloys. The energy above competing phases mostly cancels these steps. A frozen 4f shell overstates the lanthanides' contraction. In our r²SCAN tests against measured cells, insulators' volumes were typically 2% too large with Pr or Nd and 1 to 2% too small with Dy to Tm, against 0.5% too large with Y, La or Lu."], "structure": {"origin_choice": 2, "cell": {"a": 7.51}, "sites": [["Ho", "8a", 0.125, 0.125, 0.125], ["Ir", "16d", 0.5, 0.5, 0.5]], "relaxed_in": "r²SCAN", "starting_structure": "a measured one from the Crystallography Open Database", "before_relaxation": {"space_group": "Fd-3m", "origin_choice": 2, "cell": {"a": 7.503}, "sites": [["Ho", "8a", 0.125, 0.125, 0.125], ["Ir", "16d", 0.5, 0.5, 0.5]]}}, "values": {"volume_Å3_per_atom": 17.65, "density_g_per_cm3": 17.23, "band_gap_eV": 0.0, "magnetic_order_without_4f_moments": "none"}, "measured": ["Measured at an unlisted temperature: a = 7.503 Å (Felcher and Koehler, Physical Review 131, 1518, 1963; COD 1523599). The relaxed volume is 0.3% larger."], "notes_on_the_results": {"notes": ["Relaxed HoIr₂: space group Fd-3m, 6 atoms in the primitive cell, 17.65 Å³ per atom, 17.23 g/cm³", "Neighbours: Ho has 12 Ir at 3.11 Å and 4 Ho at 3.25 Å. Ir has 6 Ir at 2.66 Å and 6 Ho at 3.11 Å [icosahedron].", "Formation energy: −0.909 eV per atom, from hcp Ho (space group P6_3/mmc) and fcc Ir (space group Fm-3m).", "Magnetism: no moments. No lower state came from starting with parallel spins. Ho's 4f moment is left out, since its 4f electrons are held in the core.", "Band gap (r²SCAN): none, so it is a metal. The density of states at the Fermi level, averaged over about 0.1 eV, is 0.51 per eV per atom."]}, "run_times": {"this_calculation": ["VASP, r²SCAN single point, 4 runs (6 atoms): from 40 s (6×6×6 k-mesh, light settings) to 87 s (6×6×6 k-mesh, spin-polarised, light settings) on 4 vCPUs (AMD EPYC), summing to 4.2 min.", "The learned potential PET-OMat, finite-difference Hessian to precondition DFT's relaxation (6 atoms): 8 s on 4 vCPUs (Intel Xeon).", "VASP, r²SCAN relaxation (6 atoms, 6×6×6 k-mesh, 2 steps): 1.8 min on 4 vCPUs (AMD EPYC).", "VASP, r²SCAN single point with band energies (6 atoms, 432 k-points, bands at 45 k-points): 1.8 min on 4 vCPUs (AMD EPYC).", "Together these used 32 vCPU-minutes."]}}